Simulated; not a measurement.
{"formula": "Y4Ru2In5", "space_group": "P2/m", "property": "plasma frequency and Fermi velocity", "method": {"name": "r²SCAN", "program": "The DFT code and BoltzTraP2 26.3.1", "known_error": "In our tests on 28 metals, its plasma frequencies missed the measured ones by 13% in the median and were mostly too high, most of all in the magnets Fe and FeSn, at 1.7 and 2.6 times the measured."}, "notes": ["BoltzTraP2 interpolated the bands from 1586 irreducible k-points. The sums over the Fermi surface are at 300 K, without spin–orbit coupling. The plasma frequency is Drude's, unscreened. All electrons are taken to have one mean free path λ, which isn't calculated. Correlations that make electrons heavier are left out."], "values": {"plasma_frequency_eV": 3.73, "rms_fermi_velocity_1e5_m_per_s": 4.44, "resistivity_times_mean_free_path_1e-16_ohm_m2": 17.4, "lowest_plasma_frequency_eV": 2.78, "highest_plasma_frequency_eV": 4.86, "resistivity_times_mean_free_path_along_best_axis_1e-16_ohm_m2": 10.8, "resistivity_times_mean_free_path_along_worst_axis_1e-16_ohm_m2": 27.7}, "structure": {"cell": {"a": 7.685, "b": 3.6, "c": 9.623, "beta": 93.96}, "sites": [["Y", "2m", 0.2821, 0, 0.5539], ["Y", "2m", 0.3289, 0, 0.1497], ["Ru", "2n", 0.4282, 0.5, 0.3575], ["In", "1b", 0, 0.5, 0], ["In", "2n", 0.0533, 0.5, 0.3236], ["In", "2n", 0.3209, 0.5, 0.8437]], "relaxed_in": "r²SCAN", "starting_structure": "a calculated one from the Alexandria database"}, "ground_state": {"method": "r²SCAN", "program": "dft", "energy_above_hull_meV_per_atom": 65, "magnetic_order": "none"}, "notes_on_the_results": {"notes": ["The plasma frequency is 4.86 eV along b, 3.23 along c and 2.78 normal to the bc plane, with a root mean square of 3.73. On their own k-mesh, these sums have 0.65 states per eV and atom at the Fermi level.", "The resistivity times λ is 10.8 × 10⁻¹⁶ Ω m² along b, 22.9 at 9° from c and 27.7 at 9° from the normal to the bc plane, with a harmonic mean of 17.4."]}, "run_times": {"this_property": ["r²SCAN single point with band energies, 7 runs (11 atoms, 160 k-points): from 12 s (bands at 217 k-points) to 38 s (bands at 1,586 k-points) on 16 vCPUs (AMD EPYC), summing to 2.7 min.", "BoltzTraP2, band interpolation and Boltzmann transport, 4 runs (11 atoms): from 4 s (8 bands, 84 irreducible k-points) to 22 s (9 bands, 1,586 irreducible k-points) on 4 vCPUs (AMD EPYC), summing to 38 s.", "Together these used 46 vCPU-minutes."]}}